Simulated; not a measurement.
{"formula": "Hg3USe2F6", "space_group": "C2/m", "property": "magnetic ordering temperature, exchange couplings and magnons", "method": {"name": "r²SCAN+rVV10 fit to collinear orders' energies, with a classical Monte Carlo", "program": "The DFT code and UppASD 6.0.2", "known_error": "Our tests had too few crystals with such spins to give its error."}, "notes": ["The couplings are from the energies of collinear orders, with the relaxed crystal held. 10 runs were made, in cells of up to 24 atoms. The k-meshes have 40 to 64 points.", "The Curie–Weiss temperature is much rougher than an ordering temperature, and can have the wrong sign where couplings compete.", "With the same couplings, quantum spins S would have mean-field and Curie–Weiss temperatures (S + 1)/S times as large as these classical ones.", "The remaining notes are on the crystal's structure and ground state.", "A partly filled 5f shell has several states in r²SCAN, and a calculation can end in one that is up to 0.1 eV per atom above the lowest, with another gap and another ranking of the magnetic orders.", "The ground state's moments on uranium are the spins alone, without the orbital moments that spin–orbit coupling brings. The real moments on uranium, and their order, may be quite different, or they may vanish.", "r²SCAN puts the filled 5f levels of uranium too high and the empty ones too low, so the real gap may be much wider than r²SCAN's, as it was by 1.5 to 2 eV in our tests of three dioxides.", "r²SCAN+rVV10 can choose the wrong magnetic order, or give one to a crystal that really has none."], "caution": "Some of these results are doubtful; see the notes after them.", "values": {"neel_temperature_K": null}, "structure": {"cell": {"a": 15.181, "b": 7.479, "c": 4.475, "beta": 106.13}, "sites": [["Hg", "2a", 0, 0, 0], ["Hg", "4f", 0.25, 0.25, 0.5], ["U", "2d", 0, 0.5, 0.5], ["Se", "4i", 0.194, 0, 0.1301], ["F", "4i", 0.4168, 0, 0.8056], ["F", "8j", 0.0865, 0.2919, 0.7053]], "relaxed_in": "r²SCAN+rVV10", "starting_structure": "a calculated one from the Alexandria database"}, "ground_state": {"method": "r²SCAN+rVV10", "program": "dft", "energy_above_hull_meV_per_atom": 39, "magnetic_order": "antiferromagnetic"}, "notes_on_the_results": {"notes": ["Because of the f moments of U, none of the figures below is given as a value.", "They are fitted to E = −Σ J e·e over pairs of unit vectors, so a positive J favours parallel spins. There are 5 couplings, out to 8.7 Å, which take in those of longer bonds. They have as many terms as there are energies, so nothing tests the fit. The spins are U 1.2 μB, by the orders' net moments. Spin–orbit coupling is left out, and the functional describes the f moments of U badly, so what follows may be far from the truth.", "The chief couplings in meV, each with the first atom's number of such neighbours and how their spins lie: U–U −7.6 (2 at 4.47 Å, opposed), −7.8 (2 at 7.48 Å, opposed), +3.6 (4 at 8.46 Å, half opposed), +4.3 (4 at 8.53 Å, half opposed), +8.6 (4 at 8.72 Å, parallel).", "All of one atom's couplings add up to: U +65.0 meV. In such a sum each counts as positive where it favours this order. In the model, parallel spins lie 15 meV per spin above this order, with the structure held.", "In the model this order is stable against every small turn, so no spiral, canting or other order lies lower.", "In a classical Monte Carlo (UppASD) it orders at 141 K, against 251 K in mean field. In one direction its order has next to no stiffness, since its layers or chains are hardly coupled or since couplings cancel, and a lone layer or chain of such spins never quite orders. So the Monte Carlo's figure is only an estimate: the temperature at which the order spreads across the finite sample that was simulated, or across one of its layers. Whether and where the real crystal orders would depend on its anisotropy and on quantum fluctuations, which are left out. The Curie–Weiss temperature is +137 K for these classical spins.", "Magnons, by UppASD's linear spin-wave theory without anisotropy: their band is 170 meV wide, and long waves travel at 52 km/s in the fastest direction. The long waves' speed in the slowest direction couldn't be settled. But the long waves depend too much on distant couplings for that to be given as a value.", "Its runs with parallel spins, which should all be in one state, have net moments from 0.1 to 1.9 μB per spin. So some of these couplings may be false.", "The remaining notes are on the crystal's structure and ground state.", "The ground state's band edges weren't searched for again with spin–orbit coupling, so its gap with that may be too wide."]}, "run_times": {"this_property": ["r²SCAN+rVV10 single point, 10 runs (24 atoms, spin-polarised): from 16 s to 52 s (both of those: 48 k-points) on 16 vCPUs (Intel Xeon), summing to 5.2 min.", "UppASD, classical Heisenberg Monte Carlo temperature scan with the model's ground state and spin waves (2 spins and 16 couplings per cell, supercells of some thousands of spins): 25 s on 16 vCPUs (AMD EPYC).", "Together these used 90 vCPU-minutes."]}}